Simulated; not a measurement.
{"formula": "TiIrZnAl", "space_group": "F-43m", "property": "large polarons", "method": {"name": "r²SCAN, by Fröhlich's model and Feynman's solution of it, from the band masses, the Born charges and the vibrations at Γ", "program": "dft", "known_error": "In our tests on six simple semiconductors and halides, the electrons' coupling lay within 20% of the value that follows from measurements in five (listed by Devreese, arXiv:cond-mat/0004497) and was half of it in CuCl (whose measured phonon we took from memory), and holes, edges of d or f bands and compounds of Pb, Bi or Po weren't tested."}, "notes": ["Spin–orbit coupling is left out. Where an edge is made of the levels of Ir, other than s levels, it can change that carrier's mass severalfold, and the other values change with the mass.", "Masses are in electron masses, at the polar phonons' energy from each band edge, and α is the Fröhlich coupling. The model leaves out short-range forces, which can trap a carrier whatever its α.", "The remaining notes are on the crystal's structure and ground state.", "In an intermetallic compound, boride, carbide or silicide of a transition metal, the gap in r²SCAN can be too wide as well as too narrow."], "caution": "Some of these results are doubtful; see the notes after them.", "values": {"electron_frohlich_coupling": 0.594, "electron_polaron_binding_meV": 14, "electron_polaron_mass_m_e": 1.4, "hole_frohlich_coupling": 0.463, "hole_polaron_binding_meV": 11, "hole_polaron_mass_m_e": 0.92, "mean_longitudinal_polar_phonon_meV": 23}, "structure": {"cell": {"a": 6.117}, "sites": [["Ti", "4a", 0, 0, 0], ["Ir", "4c", 0.25, 0.25, 0.25], ["Zn", "4d", 0.75, 0.75, 0.75], ["Al", "4b", 0.5, 0.5, 0.5]], "relaxed_in": "r²SCAN", "starting_structure": "a calculated one from the Alexandria database"}, "ground_state": {"method": "r²SCAN", "program": "dft", "energy_above_hull_meV_per_atom": 0, "magnetic_order": "none"}, "notes_on_the_results": {"notes": ["ε∞ is 24.56 and ε₀ is 51.8, and 1/ε∞ − 1/ε₀, as a mean over directions, is 0.0214. The longitudinal polar modes that screen most lie between 21 and 33 meV.", "Electrons, at X: the conductivity mass is 1.3, and α uses ⟨√m⟩² = 1.3. Summed over the polar modes, α is 0.59, and with a mean phonon of 23 meV the length √(ħ/2mω) is 11.2 Å. The polaron is bound by 13.9 meV, and its mass is 1.4.", "Holes, at L: the conductivity mass is 0.85, and α uses ⟨√m⟩² = 0.79, over 2 bands. Summed over the polar modes, α is 0.46, and with a mean phonon of 23 meV the length √(ħ/2mω) is 14.4 Å. The polaron is bound by 10.8 meV, and its mass is 0.92. By direction and band, the masses run from about 0.35 to 2.0 or more, so one mass stands for them only roughly.", "With so narrow a calculated gap, ε∞ and a light band's mass can be far off, and the polarons' values with them."]}, "run_times": {"this_property": ["r²SCAN DFPT Γ-point phonons, permittivity and Born charges with their ground state (4 atoms, 7×7×7 k-mesh, further k-points of its own for the field's response): 21 s on 4 vCPUs (AMD EPYC).", "r²SCAN single point with band energies, 2 runs (4 atoms, 7×7×7 k-mesh): 6 s (bands at 56 k-points) and 6 s (bands at 35 k-points) on 4 vCPUs (AMD EPYC).", "Together these used 2.2 vCPU-minutes."]}}